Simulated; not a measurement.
{"formula": "RaCe2MnS5", "space_group": "I4/mcm", "property": "effective masses", "method": {"name": "r²SCAN without spin–orbit coupling or phonons, as the bare bands' conductivity masses, averaged over each edge's carriers at 300 K", "program": "The DFT code and BoltzTraP2 26.3.1"}, "notes": ["A carrier's mass is the harmonic mean over directions.", "The distance to the next band is the least at one k-point, among the states within 0.1 eV of the edge.", "The masses are averaged over magnetic domains.", "A density-of-states mass is that of one band with both spins which would hold as many carriers.", "Spin–orbit coupling on its heavy atoms can change the masses markedly.", "The moments are held in their order, which a real crystal may have lost at 300 K. Another order, even of nearly the same energy, can halve or double a heavy mass.", "Values are capped at 50 mₑ. A heavier mass is only rough, and the interpolation's noise can make it far too light.", "Coordinates of k are in the reciprocal axes of the conventional cell.", "The remaining notes are on the crystal's structure and ground state.", "Nearly all the compounds of Ra from which the hull is built are copies of like elements' compounds, so a missing competing phase is likelier than usual.", "r²SCAN leaves the 4f electron of trivalent Ce at the Fermi level, which can make an insulator a metal. A partly filled 4f shell has several states in r²SCAN, and a calculation can end in one that is up to 0.1 eV per atom above the lowest.", "Beside the open 4f shell of trivalent Ce, Eu or Yb, the gap in r²SCAN usually opens at the 4f levels, and was 4 to 8 times too narrow in our tests on five oxides.", "r²SCAN can choose the wrong magnetic order, or give one to a crystal that really has none."], "caution": "Some of these results are doubtful; see the notes after them.", "values": {"electron_mass_mₑ": 1.2, "electron_masses_by_direction_mₑ": {"in the ab plane": 1.0, "along c": 2.2}, "electron_density_of_states_mass_mₑ": 0.69, "effective_density_of_conduction_states_at_300_K_per_cm3": 1.4e+19, "conduction_bottom_at": "zone-boundary point k = (0, 0, 1)", "distance_to_the_next_conduction_band_of_its_spin_eV": 0.16, "distance_to_the_conduction_bottom_of_the_other_spin_eV": 0.32, "hole_mass_mₑ": 34, "hole_masses_by_direction_mₑ": {"in the ab plane": 23, "along c": "over 50"}, "hole_density_of_states_mass_mₑ": 9.2, "effective_density_of_valence_states_at_300_K_per_cm3": 7e+20, "valence_top_at": "zone-boundary point k = (0, 0, 1)", "distance_to_the_next_valence_band_of_its_spin_eV": 0.0, "distance_to_the_valence_top_of_the_other_spin_eV": 0.85}, "structure": {"cell": {"a": 7.991, "c": 13.861}, "sites": [["Ra", "4a", 0, 0, 0.25], ["Ce", "8h", 0.1628, 0.6628, 0], ["Mn", "4b", 0, 0.5, 0.25], ["S", "4c", 0, 0, 0], ["S", "16l", 0.1495, 0.6495, 0.3671]], "relaxed_in": "r²SCAN", "starting_structure": "a guess, made by putting other elements into another crystal's structure, with its cell estimated from like compounds, by learned potentials and a fit to DFT's volumes"}, "ground_state": {"method": "r²SCAN", "program": "dft", "energy_above_hull_meV_per_atom": 0, "magnetic_order": "ferrimagnetic", "kind_of_order_is_decided_in_this_method": false}, "notes_on_the_results": {"notes": ["Holes, whose edge lies at the zone-boundary point k = (0, 0, 1): 23.3 mₑ in the ab plane and 330 along c, with a harmonic mean of 33.7. Their density-of-states mass, that of one band with both spins which would hold as many carriers as all their valleys do, is 9.21 mₑ. At the edge's own wavevector, the next band of its spin lies 0.07 eV lower. Among the states within 0.1 eV of the edge, that vertical distance falls to zero. The other spin's edge lies about 0.85 eV lower.", "HSE06 puts the valence top at Γ, so the holes' masses may differ from these.", "The gap of these bands, 0.58 eV, is well under HSE06's, 2.19, but HSE06 can overstate the gaps of such compounds, so either may be the nearer.", "The real crystal may be a metal, without these band edges.", "The conduction band may be cerium's 4f, which r²SCAN misplaces.", "The remaining notes are on the crystal's structure and ground state.", "The magnetic order is undecided, since the lowest states are too close to rank with confidence.", "A distortion to a lower symmetry strains the crystal by up to 0.2% and shifts atoms by up to 0.06 Å, which is averaged out in the structure that is given."], "on_the_method": {"known_error": "We have no test on magnets or on bands as narrow as its holes', whose masses depend strongly on the functional, and whose real carriers often hop as small polarons."}}, "run_times": {"this_property": ["r²SCAN single point with band energies, 5 runs (18 atoms, 96 k-points, spin-polarised): from 10 min (bands at 126 k-points) to 25 min (bands at 320 k-points) on 16 vCPUs (Intel Xeon), summing to 79 min.", "BoltzTraP2, band interpolation and Boltzmann transport (18 atoms, 16 bands, 210 irreducible k-points): 7 s on 4 vCPUs (AMD EPYC).", "Together these used 21 vCPU-hours."]}}